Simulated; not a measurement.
{"formula": "K2TaF7", "space_group": "P2_1/c", "property": "orbital make-up of the electronic states", "method": {"name": "r²SCAN, with Löwdin's projections of the states", "program": "our DFT code", "known_error": "In our tests on 61 crystals, our DFT code and VASP agreed within 0.05 eV on a centre and 1 point on a share nine times in ten, but another choice of orbitals often changes a share by 10 to 60% of itself, and typically moves a centre by 0.1 eV, or by 0.3 for an early metal's d and 0.7 for a metal's p."}, "notes": ["Our DFT code projects the states on free atoms' orbitals, made orthogonal by Löwdin's method, and our own script averages over energy, so counts and shares are approximate.", "A shell's centre is the mean energy of the middle 80% of its filled states, over all its element's atoms, and its marks are the means around their 10% and 90% points. Its count includes its share of the bonds, so a formally empty shell has one too.", "What a shell has below the lowest energy that is counted, as in the 2s bands of N, O and F, is left out, so its count can be short.", "Energies are from the valence-band top, and states are counted down to −12 eV, or −17 for K 3p. A shell may have gaps between its marks, so its centre is a mean and needn't be a level. Weight in a distant band can pull a mark far out, and the centre too.", "The shares of the highest filled and the lowest empty state are means over any states that are degenerate with them. Those within 0.3 eV can differ, since a flatter band nearby can outweigh that state.", "The rest of the states lies in shells that aren't named, such as most elements' outer s, or in no orbital, as between the atoms. Most metals' empty p shells aren't projected on, so their neighbours' counts and shares take in part of that weight.", "These states are calculated without spin–orbit coupling, which would split Ta 5d.", "The remaining notes are on the crystal's structure and ground state.", "The gap of a halide in r²SCAN is typically 25 to 35% too narrow, by our tests."], "values": {"filled_shells": {"K 3p": {"electrons_per_atom": 6.0, "centre_eV": -8.95, "lower_mark_eV": -9.0, "upper_mark_eV": -8.9}, "Ta 5d": {"electrons_per_atom": 2.0, "centre_eV": -3.29, "lower_mark_eV": -3.6, "upper_mark_eV": -3.0}, "F 2p": {"electrons_per_atom": 5.6, "centre_eV": -1.6, "lower_mark_eV": -3.4, "upper_mark_eV": -0.2}}, "shares_within_0.3_eV_of_the_valence_band_top_percent": {"F 2p": 99, "the rest": 1}, "shares_within_0.3_eV_of_the_conduction_band_bottom_percent": {"Ta 5d": 74, "F 2p": 21, "the rest": 6}, "shares_of_the_highest_filled_state_percent": {"F 2p": 99}, "shares_of_the_lowest_empty_state_percent": {"Ta 5d": 74, "F 2p": 20, "the rest": 6}}, "structure": {"cell": {"a": 5.784, "b": 12.664, "c": 8.505, "beta": 89.95}, "sites": [["K", "4e", 0.2361, 0.2173, 0.0553], ["K", "4e", 0.2367, 0.56, 0.1798], ["Ta", "4e", 0.2742, 0.6289, 0.7199], ["F", "4e", 0.0435, 0.6075, 0.8884], ["F", "4e", 0.0443, 0.744, 0.6981], ["F", "4e", 0.1938, 0.6256, 0.4986], ["F", "4e", 0.2076, 0.0216, 0.2081], ["F", "4e", 0.4343, 0.0768, 0.8697], ["F", "4e", 0.4635, 0.7423, 0.2069], ["F", "4e", 0.4656, 0.6101, 0.9088]], "relaxed_in": "r²SCAN", "starting_structure": "a measured one from the Crystallography Open Database"}, "ground_state": {"method": "r²SCAN", "program": "our DFT code", "energy_above_hull_meV_per_atom": 0, "magnetic_order": "none"}, "notes_on_the_results": {"notes": ["The highest energy at which K 3p holds most of the states is −8.88 eV, and the next band begins 5.20 eV above that."]}, "run_times": {"this_property": ["Our DFT code, r²SCAN single point with density of states (40 atoms, 45 k-points, 350-point k-mesh for the density of states): 98 s on 16 vCPUs (AMD EPYC)."]}}